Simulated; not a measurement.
{"formula": "La3Ru2Zn", "space_group": "P4/mmm", "property": "electric field gradients and quadrupole couplings", "method": {"name": "r²SCAN", "program": "dft", "known_error": "In our tests on 74 crystals, 83 quadrupole couplings of various elements lay typically 10% from the measured ones, and within 25% four times in five, though small ones can be far off."}, "notes": ["The gradients are for atoms at rest. Vzz is the tensor's principal value of largest size. A coupling is the size of eQVzz/h, for the isotope's tabulated quadrupole moment Q (Stone, IAEA, INDC(NDS)-0833, 2021). A site's number counts its element's sites in the structure's order."], "caution": "Some of these results are doubtful; see the notes after them.", "values": {"sites": {"La1": {"Vzz_1e21_V_per_m2": -2.41, "asymmetry": 0.0, "Vzz_axis": "along c", "isotope": "139La", "quadrupole_coupling_size_MHz": 12.0, "highest_NQR_line_MHz": 2.57}, "La2": {"Vzz_1e21_V_per_m2": -2.11, "asymmetry": 0.0, "Vzz_axis": "along c", "isotope": "139La", "quadrupole_coupling_size_MHz": 10.5, "highest_NQR_line_MHz": 2.26}, "Ru": {"Vzz_1e21_V_per_m2": 0.71, "asymmetry": 0.0, "isotope": "101Ru", "quadrupole_coupling_size_MHz": 7.86, "highest_NQR_line_MHz": 2.36}, "Zn": {"Vzz_1e21_V_per_m2": 2.38, "asymmetry": 0.0, "isotope": "67Zn", "quadrupole_coupling_size_MHz": 7.02, "highest_NQR_line_MHz": 2.11}}}, "structure": {"cell": {"a": 3.563, "c": 11.278}, "sites": [["La", "1a", 0, 0, 0], ["La", "2g", 0, 0, 0.314], ["Ru", "2h", 0.5, 0.5, 0.1655], ["Zn", "1d", 0.5, 0.5, 0.5]], "relaxed_in": "r²SCAN", "starting_structure": "a calculated one from the Alexandria database"}, "ground_state": {"method": "r²SCAN", "program": "dft", "energy_above_hull_meV_per_atom": 182, "magnetic_order": "none"}, "notes_on_the_results": {"notes": ["At La1, a coarser mesh of k-points changes the gradient by 5%.", "At Ru and Zn, a coarser mesh of k-points may change the gradient by up to a quarter, or by 0.04 × 10²¹ V/m² where it is small."]}, "run_times": {"this_property": ["r²SCAN single point with electric field gradients (6 atoms, 2,560 k-points): 7 s on 16 vCPUs (AMD EPYC).", "r²SCAN single point with electric field gradients (6 atoms, 1,296 k-points): 46 s on 4 vCPUs (Intel Xeon).", "Together these used 4.9 vCPU-minutes."]}}